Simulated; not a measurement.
{"series": "The Σ17 (223)[1-10] symmetric tilt boundary in fcc crystals", "what_changes": "the crystal", "about": "These values are gathered from the members' own records, and the series may have further members that aren't given here. A pair of members is compared in the methods that have both. The methods disagree on it if two put it in opposite orders, each by more than any stated margin, and it's otherwise too close to tell if one is within that margin. Signs are counted likewise. A percentage is null where the mean size is within the margin. Agreement between methods doesn't show that they're right.", "quantities": [{"quantity": "the boundary's energy, in J/m²", "methods_and_checks": [{"for": ["Ag", "Al", "Au", "Cu", "Ir", "Rh"], "about": "DFT at 0 K in the DFT code, on the lowest form that a search with potentials found, but for any that was set aside. r²SCAN relaxed it, and PBEsol and RPBE are single points, scaled to their own bulk volumes. The parted faces keep the boundary's repeat, with no larger reconstruction, and may keep part of the boundary. This sort missed its lab check, of clean boundaries in metals. The median of three of our higher-energy boundaries stood for a polycrystal. The energies were measured hot, and ours are at 0 K. Works of separation are unchecked."}, {"for": ["Co", "Ni", "Pt"], "about": "DFT at 0 K in the DFT code, on the lowest form that a search with potentials found, but for any that was set aside. The parted faces keep the boundary's repeat, with no larger reconstruction, and may keep part of the boundary. This sort missed its lab check, of clean boundaries in metals. The median of three of our higher-energy boundaries stood for a polycrystal. The energies were measured hot, and ours are at 0 K. Works of separation are unchecked."}], "members": [{"member": "Ag", "note": "A lower candidate was set aside, since its grains had distorted to their middles or its relaxation hadn't ended.", "r²SCAN": 0.395, "PBEsol": 0.478, "RPBE": 0.312}, {"member": "Al", "r²SCAN": 0.526, "PBEsol": 0.44, "RPBE": 0.391}, {"member": "Au", "note": "With all its atoms free, the cleaved cell's thin grains or its second boundary changed, and r²SCAN's work of separation was 1.58 J/m². So the half of it around that boundary was held, which can leave the work a few per cent high.", "r²SCAN": 0.279, "PBEsol": 0.377, "RPBE": 0.231}, {"member": "Co"}, {"member": "Cu", "note": "The grains are distorted even in their middles (an atom's neighbours lie up to 0.13 Å from their places), so the two boundaries interact. ", "r²SCAN": 0.703, "PBEsol": 0.722, "RPBE": 0.567}, {"member": "Ir", "r²SCAN": 1.416, "PBEsol": 1.504, "RPBE": 1.282}, {"member": "Ni"}, {"member": "Pt"}, {"member": "Rh", "r²SCAN": 1.18, "PBEsol": 1.287, "RPBE": 1.053}]}, {"quantity": "the work of separation, in J/m²", "methods_and_checks": [{"for": ["Ag", "Al", "Au", "Cu", "Ir", "Rh"], "about": "DFT at 0 K in the DFT code, on the lowest form that a search with potentials found, but for any that was set aside. r²SCAN relaxed it, and PBEsol and RPBE are single points, scaled to their own bulk volumes. The parted faces keep the boundary's repeat, with no larger reconstruction, and may keep part of the boundary. This sort missed its lab check, of clean boundaries in metals. The median of three of our higher-energy boundaries stood for a polycrystal. The energies were measured hot, and ours are at 0 K. Works of separation are unchecked."}, {"for": ["Co", "Ni", "Pt"], "about": "DFT at 0 K in the DFT code, on the lowest form that a search with potentials found, but for any that was set aside. The parted faces keep the boundary's repeat, with no larger reconstruction, and may keep part of the boundary. This sort missed its lab check, of clean boundaries in metals. The median of three of our higher-energy boundaries stood for a polycrystal. The energies were measured hot, and ours are at 0 K. Works of separation are unchecked."}], "members": [{"member": "Ag", "note": "A lower candidate was set aside, since its grains had distorted to their middles or its relaxation hadn't ended.", "r²SCAN": 1.6, "PBEsol": 1.74, "RPBE": 0.91}, {"member": "Al", "r²SCAN": 1.54, "PBEsol": 1.69, "RPBE": 1.26}, {"member": "Au", "note": "With all its atoms free, the cleaved cell's thin grains or its second boundary changed, and r²SCAN's work of separation was 1.58 J/m². So the half of it around that boundary was held, which can leave the work a few per cent high.", "r²SCAN": 1.62, "PBEsol": 1.81, "RPBE": 0.92}, {"member": "Co"}, {"member": "Cu", "note": "The grains are distorted even in their middles (an atom's neighbours lie up to 0.13 Å from their places), so the two boundaries interact. ", "r²SCAN": 2.77, "PBEsol": 2.92, "RPBE": 1.93}, {"member": "Ir", "r²SCAN": 4.28, "PBEsol": 4.55, "RPBE": 3.45}, {"member": "Ni"}, {"member": "Pt"}, {"member": "Rh", "r²SCAN": 3.84, "PBEsol": 4.14, "RPBE": 3.01}]}, {"quantity": "the excess volume, in Å³/Å²", "methods_and_checks": [{"for": ["Ag", "Al", "Au", "Cu", "Ir", "Rh"], "about": "DFT at 0 K in the DFT code, on the lowest form that a search with potentials found, but for any that was set aside. r²SCAN relaxed it, and PBEsol and RPBE are single points, scaled to their own bulk volumes. The parted faces keep the boundary's repeat, with no larger reconstruction, and may keep part of the boundary. This sort missed its lab check, of clean boundaries in metals. The median of three of our higher-energy boundaries stood for a polycrystal. The energies were measured hot, and ours are at 0 K. Works of separation are unchecked."}, {"for": ["Co", "Ni", "Pt"], "about": "DFT at 0 K in the DFT code, on the lowest form that a search with potentials found, but for any that was set aside. The parted faces keep the boundary's repeat, with no larger reconstruction, and may keep part of the boundary. This sort missed its lab check, of clean boundaries in metals. The median of three of our higher-energy boundaries stood for a polycrystal. The energies were measured hot, and ours are at 0 K. Works of separation are unchecked."}], "members": [{"member": "Ag", "note": "A lower candidate was set aside, since its grains had distorted to their middles or its relaxation hadn't ended.", "r²SCAN": 0.24}, {"member": "Al", "r²SCAN": 0.35}, {"member": "Au", "note": "With all its atoms free, the cleaved cell's thin grains or its second boundary changed, and r²SCAN's work of separation was 1.58 J/m². So the half of it around that boundary was held, which can leave the work a few per cent high.", "r²SCAN": 0.22}, {"member": "Co"}, {"member": "Cu", "note": "The grains are distorted even in their middles (an atom's neighbours lie up to 0.13 Å from their places), so the two boundaries interact. ", "r²SCAN": 0.08}, {"member": "Ir", "r²SCAN": 0.2}, {"member": "Ni"}, {"member": "Pt"}, {"member": "Rh", "r²SCAN": 0.19}]}]}